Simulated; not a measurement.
{"formula": "In3SeS3", "space_group": "I-43m", "property": "orbital make-up of the electronic states", "method": {"name": "r²SCAN, with Löwdin's projections of the states", "program": "our DFT code", "known_error": "In our tests on 61 crystals, our DFT code and VASP agreed within 0.05 eV on a centre and 1 point on a share nine times in ten, but another choice of orbitals often changes a share by 10 to 60% of itself, and typically moves a centre by 0.1 eV, or by 0.3 for an early metal's d and 0.7 for a metal's p."}, "notes": ["Our DFT code projects the states on free atoms' orbitals, made orthogonal by Löwdin's method, and our own script averages over energy, so counts and shares are approximate.", "A shell's centre is the mean energy of the middle 80% of its filled states, over all its element's atoms, and its marks are the means around their 10% and 90% points. Its count includes its share of the bonds, so a formally empty shell has one too.", "Energies are from the Fermi level, and states are counted down to −17 eV. A shell may have gaps between its marks, so its centre is a mean and needn't be a level. Weight in a distant band can pull a mark far out, and the centre too.", "Densities of states are of both spins, and are converged to about 5%, except beside narrow peaks and in dips. Those at the Fermi level are averaged over about 0.1 eV, so beside a steep edge they take in its tail.", "The rest of the states lies in shells that aren't named, such as most elements' outer s, or in no orbital, as between the atoms.", "These states are calculated without spin–orbit coupling, which would split In 5p and Se 4p."], "values": {"filled_shells": {"In 5s": {"electrons_per_atom": 1.1, "centre_eV": -6.15, "lower_mark_eV": -11.6, "upper_mark_eV": -1.0}, "In 5p": {"electrons_per_atom": 1.5, "centre_eV": null, "lower_mark_eV": null, "upper_mark_eV": -3.0}, "Se 4p": {"electrons_per_atom": 4.4, "centre_eV": -3.29, "lower_mark_eV": -5.9, "upper_mark_eV": -1.9}, "S 3p": {"electrons_per_atom": 4.6, "centre_eV": -4.13, "lower_mark_eV": -6.9, "upper_mark_eV": -2.4}}, "states_at_the_fermi_level_per_eV_per_atom": 0.27, "mean_states_per_eV_per_atom_in_ranges_from_the_fermi_level": {"−1.5 to 0 eV": 0.095, "−0.3 to 0 eV": 0.24, "0 to 0.3 eV": 0.22, "0 to 1.5 eV": 0.32}, "shares_at_the_fermi_level_percent": {"In 5s": 44, "S 3p": 20, "Se 4p": 18, "In 5p": 11, "the rest": 6}, "states_at_the_fermi_level_per_eV_per_atom_of_its_element": {"In 5s": 0.28, "In 5p": 0.069, "Se 4p": 0.34, "S 3p": 0.13}}, "structure": {"cell": {"a": 10.923}, "sites": [["In", "24g", 0.1248, 0.1248, 0.3692], ["Se", "8c", 0.1239, 0.1239, 0.1239], ["S", "24g", 0.1255, 0.1255, 0.6147]], "relaxed_in": "r²SCAN", "starting_structure": "a calculated one from the Alexandria database"}, "ground_state": {"method": "r²SCAN", "program": "our DFT code", "energy_above_hull_meV_per_atom": 71, "magnetic_order": "none"}, "notes_on_the_results": {"notes": ["Part of In 5p lies far down, among the s bands, which pull its lower mark down to −14.4 eV, and can pull its centre too, which comes out at −7.30 eV, so neither is given as a value.", "Within 1.5 eV of the Fermi level the density of states, per eV and atom and averaged over about 0.1 eV, is highest (0.45) at +1.00 eV. Unaveraged, it is under 0.002, as in a gap or a very light band, from about −1.86 to −1.11 eV.", "The remaining notes are on the crystal's structure and ground state.", "The ground state's Fermi level lies about 1.2 eV above a gap of about 0.7 eV, with 4 electrons between them for every 28 atoms."]}, "run_times": {"this_property": ["Our DFT code, r²SCAN single point with density of states (28 atoms, 5×5×5 k-mesh, 9×9×9 k-mesh for the density of states): 61 s on 16 vCPUs (AMD EPYC)."]}}